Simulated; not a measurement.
{"formula": "Ti5Ru4Zn", "space_group": "P4/mmm", "property": "Mössbauer parameters", "of": {"nucleus": "99Ru"}, "method": {"name": "r²SCAN", "program": "dft", "known_error": "In our tests its isomer shifts missed 11 measured ones by 0.06 mm/s on average, of a range of 1.9."}, "notes": ["The parameters are for atoms at rest. Velocities are for the γ ray of 89.4 keV. The coupling is eQVzz, for the excited level's tabulated quadrupole moment Q of +231 mb (Stone, IAEA, INDC(NDS)-0833, 2021). A site's number counts its element's sites in the structure's order.", "The isomer shift is against Ru metal, from the density at the nucleus by a straight line that is fitted to the measured shifts of 11 sites. Four of those are complex ions, which we calculated in salts of our own choice. We haven't compared this nucleus's calculated couplings with measured ones."], "caution": "Some of these results are doubtful; see the notes after them.", "structure": {"cell": {"a": 3.075, "c": 15.401}, "sites": [["Ti", "1a", 0, 0, 0], ["Ti", "2g", 0, 0, 0.1986], ["Ti", "2g", 0, 0, 0.3961], ["Ru", "2h", 0.5, 0.5, 0.0994], ["Ru", "2h", 0.5, 0.5, 0.299], ["Zn", "1d", 0.5, 0.5, 0.5]], "relaxed_in": "r²SCAN", "starting_structure": "a calculated one from the Alexandria database"}, "values": {"sites": {"Ru1": {"isomer_shift_mm_per_s": 0.03, "quadrupole_coupling_mm_per_s": -0.03}, "Ru2": {"isomer_shift_mm_per_s": 0.08, "quadrupole_coupling_mm_per_s": 0.03, "Vzz_1e21_V_per_m2": 0.37, "asymmetry": 0, "Vzz_axis": "along c"}}, "mean_isomer_shift_mm_per_s": 0.05}, "ground_state": {"method": "r²SCAN", "program": "dft", "energy_above_hull_meV_per_atom": 12, "magnetic_order": "none"}, "notes_on_the_results": {"notes": ["At Ru1, a coarser mesh of k-points changes the quadrupole coupling by 0.01 mm/s.", "So its gradient, in 10²¹ V/m², isn't given as a value: Vzz = −0.39 along c and η = 0.", "By Löwdin's projections, Ru1's d orbitals hold 7.43 electrons, and dxy + dx²−y² − (dxz + dyz)/2 − dz² is −0.01, with z along the axis of Vzz; Ru2's d orbitals hold 7.43 electrons, and dxy + dx²−y² − (dxz + dyz)/2 − dz² is −0.01, with z along the axis of Vzz. These counts move charge from anions to cations, so they compare only between sites with like neighbours, and to about 0.03 electron. A positive imbalance makes Vzz more positive, but uneven p orbitals, which aren't counted, often outweigh it."]}, "run_times": {"this_property": ["r²SCAN single point with electric field gradients (10 atoms, 2,888 k-points): 19 s on 16 vCPUs (AMD EPYC).", "r²SCAN single point with electric field gradients (10 atoms, 1,350 k-points): 37 s on 4 vCPUs (AMD EPYC).", "r²SCAN single point (10 atoms, 576 k-points): 18 s on 4 vCPUs (AMD EPYC).", "Together these used 8.7 vCPU-minutes."]}}